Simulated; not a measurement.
{"formula": "LaCuO2", "space_group": "R-3m", "property": "relaxed structure and formation energy", "method": {"name": "r²SCAN", "program": "dft", "known_error": "On oxides and halides in our tests, it missed measured formation enthalpies by 0.07 eV per atom and volumes by 1% on average. Its competing phases and elements may have used one too. Put on one zero, their energies agreed within 0.13 meV per atom in nine of ten, but about one magnetic run in fifty ended in another state."}, "notes": ["A learned potential took the relaxation's first steps, and DFT finished it. No distortion of lower symmetry was looked for, except any that an order of spins or orbitals brings, so the crystal may be unstable against one.", "The hull is built from a list of measured and predicted phases of these elements, in the same method. Most of those were relaxed by a learned potential and then loosely by DFT, which in a few left the potential's cell as it was.", "In our tests the cohesive energies of 22 transition metals missed by 0.4 eV per atom on average, and a compound carries its elements' errors in proportion.", "The formation energy is relative to double hcp La, fcc Cu and O₂ molecules.", "r²SCAN binds monovalent Cu in oxides too weakly against divalent Cu and the metal, by about 0.1 eV for each Cu atom in our test against measurement. So it makes Cu₂O unstable against CuO and Cu, though the real one is stable.", "r²SCAN puts Cu's and Ag's filled d levels too high, so such a compound's gap is typically 0.8 to 1.5 eV too narrow, and can close."], "values": {"formation_energy_eV_per_atom": -2.496, "energy_above_hull_meV_per_atom": 19, "cohesive_energy_eV_per_atom": 5.87, "band_gap_eV": 2.74, "gap_is_direct": false, "least_direct_gap_eV": 2.75, "density_g_per_cm3": 5.38, "volume_Å3_per_atom": 18.09, "magnetic_order": "none", "dimensions_of_bonding": 3, "is_polar": false, "nearest_neighbours_Å": {"Cu–O": 1.79, "La–O": 2.45}, "neighbours": {"La": "6 O at 2.45 Å", "Cu": "2 O at 1.79 Å (180° apart)", "O": "1 Cu at 1.79 Å and 3 La at 2.45 Å"}, "shortest_distances_of_other_pairs_Å": {"La–Cu": 3.59, "La–La": 3.85, "Cu–Cu": 3.85}, "lowest_mixture_of_other_formulas": [{"formula": "La2CuO4", "space_group": "I4/mmm", "share_of_atoms": 0.875, "formation_energy_eV_per_atom": -2.874, "structure_is_from": "the Materials Project"}, {"formula": "Cu", "share_of_atoms": 0.125}], "energy_above_that_mixture_meV_per_atom": 19}, "measured": ["Measured at an unlisted temperature: a = 3.830 Å and c = 17.100 Å (Haas and Kordes, Zeitschrift für Kristallographie 129, 259, 1969; COD 9008169). The relaxed volume is the same. In the measured cell, the relaxed fractional coordinates put every atom within 0.03 Å of its measured place.", "The measured highest Raman-active phonon that isn't an LO mode is 652 cm⁻¹, by Raman scattering, on a polycrystal (Garg and Rao, Crystals, 2018).", "Measured: volume 18.10 Å³/atom (diffraction)."], "structure": {"cell": {"a": 3.853, "c": 16.889}, "sites": [["La", "3a", 0, 0, 0], ["Cu", "3b", 0, 0, 0.5], ["O", "6c", 0, 0, 0.3937]], "relaxed_in": "r²SCAN", "before_relaxation": {"source": "a measured one from the Crystallography Open Database", "space_group": "R-3m", "cell": {"a": 3.83, "c": 17.1}, "sites": [["La", "3a", 0, 0, 0], ["Cu", "3b", 0, 0, 0.5], ["O", "6c", 0, 0, 0.392]]}}, "notes_on_the_results": {"notes": ["Through its 6 O, La shares edges with 6 La. That count leaves out Cu.", "Another structure of this formula, one built by analogy in space group P6_3/mmc, is level with the crystal, and has nearly the same volume.", "The relaxed crystal is itself among the listed phases, one from the Materials Project, and the Materials Project or the COD lists a sample in its space group.", "No moments survive from a start with parallel spins.", "The band gap is indirect, from the zone-boundary point k = (0, 0, 1.5) to the zone-boundary point k = (0.5, 0, 0.5). The least direct gap lies at the zone-boundary point k = (0.5, 0, 0.5). Here k is in the reciprocal axes of the conventional cell."]}, "run_times": {"relaxation_and_ground_state": ["r²SCAN single point, 2 runs (4 atoms): 4 s (196 k-points, spin-polarised) and 4 s (675 k-points) on 4 vCPUs (AMD EPYC).", "r²SCAN relaxation (4 atoms, 196 k-points, 5 steps): 5 s on 4 vCPUs (AMD EPYC).", "r²SCAN single point with band energies, 2 runs (4 atoms, 196 k-points): 4 s (bands at 100 k-points) and 4 s (bands at 8 k-points) on 4 vCPUs (AMD EPYC).", "Together these used 84 vCPU-seconds."]}}